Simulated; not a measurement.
{"formula": "Pt2In14Ga3O8F15", "space_group": "R-3", "property": "band gap under pressure", "method": {"name": "r²SCAN, from cells of slightly less and more volume with the shape and atoms relaxed, at 0 K", "program": "dft", "known_error": "In our tests of r²SCAN on nine mostly stiff crystals without moments, the gap's dE/d ln V was on average 1.0 eV from the measured one and its dE/dP 7 meV per GPa, though a soft crystal's error per GPa can be many times that."}, "notes": ["The slopes leave out spin–orbit coupling, which can change them.", "The remaining notes are on the crystal's structure and ground state.", "In our tests on compounds of Rh, Ir, Pd, Pt or Au with oxygen or a halogen, the gap in r²SCAN was typically 30 to 50% narrower than HSE06's, which may itself be too wide."], "caution": "Some of these results are doubtful; see the notes after them.", "structure": {"cell": {"a": 7.112, "c": 45.682}, "sites": [["Pt", "6c", 0, 0, 0.1032], ["In", "6c", 0, 0, 0.3502], ["In", "18f", 0.0051, 0.4735, 0.4038], ["In", "18f", 0.0062, 0.5016, 0.1965], ["Ga", "3a", 0, 0, 0], ["Ga", "6c", 0, 0, 0.2001], ["O", "6c", 0, 0, 0.241], ["O", "18f", 0.0502, 0.5259, 0.8527], ["F", "3b", 0, 0, 0.5], ["F", "6c", 0, 0, 0.4457], ["F", "18f", 0.0143, 0.4786, 0.9479], ["F", "18f", 0.093, 0.6139, 0.643]], "relaxed_in": "r²SCAN", "starting_structure": "a calculated one from the Materials Project"}, "values": {"gap_slope_with_pressure_meV_per_GPa": null, "gap_slope_with_log_volume_eV": null, "least_direct_gap_slope_with_log_volume_eV": null, "hydrostatic_bulk_modulus_GPa": null}, "ground_state": {"method": "r²SCAN", "program": "dft", "energy_above_hull_meV_per_atom": 0, "band_gap_eV": 2.53, "band_gap_with_spin_orbit_eV": 2.47, "magnetic_order": "none"}, "notes_on_the_results": {"notes": ["Under pressure the structure rearranges, with atoms moving by up to 0.47 Å, so the numbers that follow may be far off, and don't count as results. With 2% less and more volume (steps of 0.02 in ln V), and the shape and atoms relaxed, the pressure changes by +1.46 and −1.20 GPa, which is a bulk modulus of 66.6 GPa. Each 1% of volume changes a by 0.34% and c by 0.32%. The r²SCAN gap changes by +54 meV when squeezed and by −49 meV when stretched, so dE/d ln V is −2.59 eV and dE/dP is 38.8 meV per GPa. The gap stays direct, so the least direct gap has nearly the same slope.", "Its elastic constants didn't settle whether the structure is mechanically stable, and these results are for it with its symmetry kept."]}, "run_times": {"this_property": ["r²SCAN relaxation in a fixed cell, 7 runs (42 atoms, 64 k-points): from 23 s (1 step) to 2.1 min (8 steps) on 16 vCPUs (Intel Xeon), summing to 9.3 min.", "r²SCAN single point with band energies, 3 runs (42 atoms, 16 k-points, bands at 8 k-points): 9 to 12 s each on 16 vCPUs, summing to 33 s.", "Together these used 2.6 vCPU-hours."]}}